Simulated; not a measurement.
{"formula": "Cs4Sn3Br10", "space_group": "I4/mmm", "property": "Bader charges", "method": {"name": "r²SCAN+rVV10, with Bader's analysis of the density", "program": "our DFT code", "known_error": "In our tests on over 100 crystals, our DFT code's and VASP's mean charges of an element differed by 0.01 e in the median, and by about 0.3 e at most, in perchlorates, where our DFT code's match a calculation with all the electrons."}, "notes": ["Sites are numbered by element in the order of the structure's list, and are given only where an element's atoms differ by 0.05 e or more.", "A Bader charge is not an oxidation state: in a salt it's usually smaller, and in an alloy it also counts how the atoms share the space.", "Our own script averages the atoms' charges, and gives any maximum of the density on a bond between two like atoms of a non-metal or metalloid to those atoms.", "The values leave out spin–orbit coupling.", "The remaining notes are on the crystal's structure and ground state.", "With spin–orbit coupling a gap in r²SCAN+rVV10 is usually too narrow, so it needn't be nearer the real one than the gap without."], "caution": "The crystal's structure or ground state is in some doubt; see the notes after the results.", "values": {"mean_charges_e": {"Cs": 0.88, "Sn": 1.17, "Br": -0.7}, "charges_of_unlike_sites_e": {"Br1": -0.69, "Br2": -0.7, "Br3": -0.75, "Br4": -0.69}, "mean_basin_volumes_Å3": {"Cs": 42.4, "Sn": 21.8, "Br": 42.2}}, "structure": {"cell": {"a": 5.769, "c": 40.776}, "sites": [["Cs", "4e", 0, 0, 0.3008], ["Cs", "4e", 0, 0, 0.4317], ["Sn", "2a", 0, 0, 0], ["Sn", "4e", 0, 0, 0.1432], ["Br", "4c", 0, 0.5, 0], ["Br", "4e", 0, 0, 0.0709], ["Br", "4e", 0, 0, 0.2138], ["Br", "8g", 0, 0.5, 0.1396]], "relaxed_in": "r²SCAN+rVV10", "starting_structure": "a calculated one from the Alexandria database"}, "ground_state": {"method": "r²SCAN+rVV10", "program": "our DFT code", "energy_above_hull_meV_per_atom": 7, "magnetic_order": "none"}, "notes_on_the_results": {"notes": ["The basins leave out 3% of the cell, where the density is under 0.001 electrons per bohr³.", "The remaining notes are on the crystal's structure and ground state.", "At its size, the gap in r²SCAN+rVV10 is typically 20 to 40% too narrow, by our tests, and can be under half the real one."]}, "run_times": {"this_property": ["Our DFT code, r²SCAN+rVV10 single point with Bader charges (17 atoms, 81 k-points): 22 s on 16 vCPUs (Intel Xeon)."]}}